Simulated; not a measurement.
{"formula": "Sr3Ni4Cu2P6", "space_group": "Immm", "property": "orbital make-up of the electronic states", "method": {"name": "r²SCAN, with Löwdin's projections of the states", "program": "our DFT code", "known_error": "In our tests on 61 crystals, our DFT code and VASP agreed within 0.05 eV on a centre and 1 point on a share nine times in ten, but another choice of orbitals often changes a share by 10 to 60% of itself, and typically moves a centre by 0.1 eV, or by 0.3 for an early metal's d and 0.7 for a metal's p."}, "notes": ["Our DFT code projects the states on free atoms' orbitals, made orthogonal by Löwdin's method, and our own script averages over energy, so counts and shares are approximate.", "A shell's centre is the mean energy of the middle 80% of its filled states, over all its element's atoms, and its marks are the means around their 10% and 90% points. Its count includes its share of the bonds, so a formally empty shell has one too.", "Energies are from the Fermi level, and states are counted down to −12 eV, or −17 for P 3p. A shell may have gaps between its marks, so its centre is a mean and needn't be a level. Weight in a distant band can pull a mark far out, and the centre too.", "Densities of states are of both spins, and are converged to about 5%, except beside narrow peaks and in dips. Those at the Fermi level are averaged over about 0.1 eV, so beside a steep edge they take in its tail.", "The rest of the states lies in shells that aren't named, such as most elements' outer s, or in no orbital, as between the atoms. Most metals' empty p shells aren't projected on, so their neighbours' counts and shares take in part of that weight.", "The empty d shell of Sr is projected on for the shares, and not for the counts.", "The d shell of Sr is wide enough to take in part of the neighbours' states, so its weight at the Fermi level can be too high."], "structure": {"cell": {"a": 3.938, "b": 10.653, "c": 11.857}, "sites": [["Sr", "2a", 0, 0, 0], ["Sr", "4i", 0, 0, 0.3161], ["Ni", "8l", 0, 0.2615, 0.1559], ["Cu", "4h", 0, 0.2314, 0.5], ["P", "4g", 0, 0.39, 0], ["P", "8l", 0, 0.3412, 0.332]], "relaxed_in": "r²SCAN", "starting_structure": "a calculated one, made by putting other elements into a structure from the Materials Project or the Crystallography Open Database and relaxing it with the learned potential PET-OMat"}, "values": {"filled_shells": {"Ni 3d": {"electrons_per_atom": 8.9, "centre_eV": -2.28, "lower_mark_eV": -4.2, "upper_mark_eV": -0.8}, "Cu 3d": {"electrons_per_atom": 9.7, "centre_eV": -3.76, "lower_mark_eV": -5.1, "upper_mark_eV": -2.3}, "P 3p": {"electrons_per_atom": 4.1, "centre_eV": -4.03, "lower_mark_eV": -6.2, "upper_mark_eV": -0.8}}, "states_at_the_fermi_level_per_eV_per_atom": 0.5, "mean_states_per_eV_per_atom_in_ranges_from_the_fermi_level": {"−1.5 to 0 eV": 0.69, "−0.3 to 0 eV": 0.54, "0 to 0.3 eV": 0.46, "0 to 1.5 eV": 0.34}, "shares_at_the_fermi_level_percent": {"Ni 3d": 38, "P 3p": 37, "Sr 4d": 11, "Cu 3d": 4, "the rest": 10}, "states_at_the_fermi_level_per_eV_per_atom_of_its_element": {"Sr 4d": 0.26, "Ni 3d": 0.71, "Cu 3d": 0.16, "P 3p": 0.46}}, "ground_state": {"method": "r²SCAN", "program": "our DFT code", "energy_above_hull_meV_per_atom": 45, "magnetic_order": "none"}, "notes_on_the_results": {"notes": ["Within 1.5 eV of the Fermi level the density of states, per eV and atom and averaged over about 0.1 eV, is highest (0.93) at −1.20 eV. It stays above half of that from −2.48 to +0.13 eV, which reaches beyond those 1.5 eV. Within 1.5 eV of the Fermi level it is lowest (0.19) at +1.25 eV."]}, "run_times": {"this_property": ["Our DFT code, r²SCAN single point with density of states, 2 runs (15 atoms, 10×10×10 k-mesh, 18×18×18 k-mesh for the density of states): 2.6 min each on 16 vCPUs (AMD EPYC).", "Of these, the runs added for the analysis of the shells (methods run: r²SCAN) used 42 vCPU-minutes.", "Of these, the runs added for the analysis of the Fermi level (methods run: r²SCAN) used 42 vCPU-minutes.", "A calculation may also rest on runs that weren't added for it."]}}